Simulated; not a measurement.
{"formula": "BeSe", "space_group": "F-43m", "property": "point defect", "of": {"defect": "Cu on Be's site"}, "method": {"name": "HSE06 supercell at one k-point, with the atoms held where r²SCAN left them after a search in PBEsol, and corrected for its size", "program": "VASP 6.6.1, with our DFT code for the band gap and the permittivities, and pydefect 0.10.1 for the correction", "known_error": "Only two deep acceptors' levels were checked, which were 0.06 and 0.13 eV deeper than measured; it binds localised holes less deeply than our study in r²SCAN, by up to 2 eV in the widest gaps."}, "notes": ["Where Cu has a partly filled d or f shell, its levels are less sure, since its structures and spins are r²SCAN's, and a hybrid too can misplace such a shell.", "Only the nearest neighbours are listed, so longer bonds may be left out.", "The remaining notes are on the crystal's structure and ground state.", "The gap in r²SCAN is typically 20 to 30% too narrow, by our tests."], "caution": "Some of these results are doubtful; see the notes after them.", "structure": {"cell": {"a": 5.162}, "sites": [["Be", "4a", 0, 0, 0], ["Se", "4c", 0.25, 0.25, 0.25]], "relaxed_in": "r²SCAN", "starting_structure": "a calculated one from the Materials Project"}, "values": {"host_band_gap_eV": 3.49, "stable_charges": [0, -1], "further_charges_may_be_stable": true, "transition_levels": [{"charges": "0/-1", "above_valence_band_eV": 1.11, "below_conduction_band_eV": 2.39}]}, "ground_state": {"method": "r²SCAN", "program": "our DFT code", "energy_above_hull_meV_per_atom": 0, "magnetic_order": "none"}, "notes_on_the_results": {"notes": ["Charges from +3 to −3 were calculated, in a supercell of 54 atoms whose images lie 11.0 Å apart. There, at one mean-value k-point, away from Γ, VASP relaxed 20 defect structures with PBEsol, and then, with r²SCAN, the best at each charge that the defect held. A relaxation stops, often at its first step in the second functional, once it is predicted to gain under 4 meV more in the first or 8 meV in the second, and that gain is counted. One that runs out of steps may have up to 50 meV left. The size correction (after Kumagai and Oba) uses a static permittivity of 7.5.", "VASP then ran HSE06 on three of the defect's structures and on the perfect cell, with the atoms held. Those are the states that were stable in r²SCAN or might become so, and the hybrid hasn't tested any other charge. The valence-band top is the perfect cell's highest level, moved by r²SCAN's step from its k-point to the true top, and the gap of 3.5 eV is HSE06's by our DFT code.", "As the Fermi level rises through the gap, the defect's charge goes from 0 to −1. (0/−1) lies 1.11 eV above the valence-band top and 2.39 eV below the conduction-band bottom. No positive state was found to be stable in the gap (but no starting structure put a second hole into the first one's distortion).", "Counting from the valence-band top, the study from r²SCAN's energies, in the same gap, has (0/−1) at 1.65 eV. That study's energy at a charge of 0 isn't plain r²SCAN's, whose self-interaction tends to spread a carrier. The trapped hole's energy is taken from its orbital, as calculated in the same structure without that carrier.", "At a charge of −1, it has 4 Se at 2.34 Å, where Be had 4 Se at 2.24 Å. At a charge of 0, with one unpaired electron and 44% of the atoms' spin on one Cu, it has 4 Se at 2.36 Å, where Be had 4 Se at 2.24 Å.", "With self-interaction taken out, the study in r²SCAN traps a hole 1.65 eV from the valence-band top, at a charge of 0. Methods can differ by half an eV or more on such a carrier, even on one structure.", "HSE06 often makes so wide a gap too narrow, by a few tenths of an eV or, in the widest, by over 2 eV, so levels may lie further from one edge or both than is given, and one just inside the true gap may be missed."]}, "run_times": {"this_property": ["Our DFT code, r²SCAN single point (2 atoms, 7×7×7 k-mesh): 6 s on 4 vCPUs (Intel Xeon).", "Our DFT code, HSE06 single point with band energies (2 atoms, 5×5×5 k-mesh, bands at 2 k-points): 7 s on 16 vCPUs (Intel Xeon).", "Our DFT code, r²SCAN single point with band energies (2 atoms, 8×8×8 k-mesh, bands at 4 k-points): 5 s on 4 vCPUs (Intel Xeon).", "Our DFT code, r²SCAN DFPT Γ-point phonons, permittivity and Born charges with their ground state (2 atoms, 7×7×7 k-mesh, 7×7×7 k-mesh for the density and further k-points of its own for the field's response): 4 s on 4 vCPUs (AMD EPYC).", "pydefect, finite-size charge corrections, 29 runs: 1 to 3 s each on 4 vCPUs, summing to 63 s.", "Its runs, timed or not, include those on the perfect crystal, and the semilocal search for the defect's structures."]}}